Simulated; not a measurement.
{"formula": "CeTe3", "space_group": "Cmcm", "property": "sound speeds, the Debye temperature, and rough estimates of the thermal conductivity", "method": {"name": "Christoffel's equation for sound, starting from the crystal as relaxed in r²SCAN+D4", "program": "dft", "in_general": "The elastic constants, from strained cells in the ground state's own method, give the speeds and the Debye temperature. Cahill's model gives the conductivity of a glass, and Slack's formula a rough one for the crystal, with no scattering calculated and the anharmonicity guessed from Poisson's ratio. In our test on 51 measured crystals, with r²SCAN's elastic constants, Slack's was typically off by a factor of 2.6, either way. The ground state's own program gives the stresses. Our own scripts fit the elastic constants to them, and apply the published formulas.", "caveats": ["The ground state's runs didn't search the filling of the open d or f shell, so a state of lower energy, perhaps with a gap, may have been missed."]}, "structure": {"cell": {"a": 4.398, "b": 26.29, "c": 4.395}, "sites": [["Ce", "4c", 0, 0.1696, 0.25], ["Te", "4c", 0, 0.2955, 0.25], ["Te", "4c", 0, 0.5725, 0.25], ["Te", "4c", 0, 0.9276, 0.25]], "relaxed_in": "r²SCAN+D4", "starting_structure": "a calculated one from the Materials Project"}, "values": {"longitudinal_sound_speed_of_a_polycrystal_in_km/s": null, "shear_sound_speed_of_a_polycrystal_in_km/s": null, "Debye_mean_of_the_sound_speeds_in_km/s": null, "highest_sound_speed_in_any_direction_in_km/s": null, "lowest_sound_speed_in_any_direction_in_km/s": null, "acoustic_impedance_of_a_polycrystal_in_MRayl": null, "Debye_temperature_from_the_elastic_constants_in_K": null, "least_lattice_thermal_conductivity_at_300_K_by_Cahill's_model_in_W/(m_K)": null, "lattice_thermal_conductivity_at_300_K_by_Slack's_formula_in_W/(m_K)": null}, "notes_on_the_results": {"notes": ["Sound, from the elastic constants by the DFT code's r²SCAN+D4: not settled, since a strained cell's calculation failed."]}, "run_times": {"this_calculation": ["r²SCAN+D4 relaxation in a fixed cell for the elastic constants, 5 runs (16 atoms, 256 k-points, spin-polarised): from 4.9 min (4 steps) to 17 min (5 steps) on 16 vCPUs (AMD EPYC), summing to 49 min.", "r²SCAN+D4 relaxation in a fixed cell for the elastic constants, with its SCF unconverged, 9 runs (16 atoms, 256 k-points, spin-polarised): 14 to 49 min each on 16 vCPUs, summing to 4.0 h.", "Together these used 77 vCPU-hours."]}}